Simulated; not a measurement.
{"formula": "LaNiPuO6", "space_group": "P-31c", "property": "effective masses", "method": {"name": "r²SCAN+U without spin–orbit coupling or phonons, as the bare bands' conductivity masses, averaged over each edge's carriers at 300 K", "program": "The DFT code and BoltzTraP2 26.3.1"}, "notes": ["A carrier's mass is the harmonic mean over directions.", "The distance to the next band is the least at one k-point, among the states within 0.1 eV of the edge.", "The moments are held in their order, which a real crystal may have lost at 300 K. Another order, even of nearly the same energy, can halve or double a heavy mass.", "Values are capped at 50 mₑ. A heavier mass is only rough, and the interpolation's noise can make it far too light.", "These masses can depend strongly on the U, and with the same U two codes differed by a quarter in one of our tests. Real carriers in such a crystal may hop as small polarons, which are left out.", "In reality an actinide's 5f bands are much changed by spin–orbit coupling and by correlation, which are left out, so the figures for any edge that is made of them are only a rough guide.", "The remaining notes are on the crystal's structure and ground state.", "A partly filled 5f shell has several states in r²SCAN, and a calculation can end in one that is up to 0.1 eV per atom above the lowest, with another gap and another ranking of the magnetic orders.", "r²SCAN puts the filled 5f levels of plutonium too high and the empty ones too low, so the real gap may be much wider than r²SCAN's, as it was by 1.5 to 2 eV in our tests of three dioxides.", "With spin–orbit coupling a gap in r²SCAN+U is usually too narrow, so it needn't be nearer the real one than the gap without.", "r²SCAN+U can choose the wrong magnetic order, or give one to a crystal that really has none."], "caution": "Some of these results are doubtful; see the notes after them.", "structure": {"cell": {"a": 5.268, "c": 10.631}, "sites": [["La", "2b", 0, 0, 0], ["Ni", "2c", "1/3", "2/3", 0.25], ["Pu", "2d", "2/3", "1/3", 0.25], ["O", "12i", 0.0095, 0.3644, 0.6436]], "relaxed_in": "r²SCAN+U (U = 2.4 eV on Ni)", "starting_structure": "a calculated one from the Alexandria database"}, "values": {"electron_mass_mₑ": 39, "electron_masses_by_direction_mₑ": {"in the ab plane": 32, "along c": "over 50"}, "electron_density_of_states_mass_mₑ": 20, "effective_density_of_conduction_states_at_300_K_per_cm3": 2.2e+21, "conduction_bottom_at": "Γ", "distance_to_the_next_conduction_band_of_its_spin_eV": 0.02, "hole_mass_mₑ": 8.2, "hole_masses_by_direction_mₑ": {"in the ab plane": 5.5, "along c": "over 50"}, "hole_density_of_states_mass_mₑ": 13, "effective_density_of_valence_states_at_300_K_per_cm3": 1.2e+21, "valence_top_at": "M", "distance_to_the_next_valence_band_of_its_spin_eV": 0.11}, "ground_state": {"method": "r²SCAN+U", "program": "dft", "energy_above_hull_meV_per_atom": 43, "magnetic_order": "antiferromagnetic", "kind_of_order_is_decided_in_this_method": false}, "notes_on_the_results": {"notes": ["Electrons, whose edge lies at Γ: 31.5 mₑ in the ab plane and 72 along c, with a harmonic mean of 38.7. Their density-of-states mass, with all bands and valleys, is 20.0 mₑ. At the edge's own wavevector, the next band of its spin lies 0.07 eV higher. Among the states within 0.1 eV of the edge, that vertical distance falls to about 0.02 eV.", "Holes, whose edge lies at M: 5.52 mₑ in the ab plane and 400 along c, with a harmonic mean of 8.23. Their density-of-states mass, with all bands and valleys, is 13.2 mₑ. At the edge's own wavevector, the next band of its spin lies 0.29 eV lower. Among the states within 0.1 eV of the edge, that vertical distance falls to about 0.11 eV.", "HSE06 puts the conduction bottom at M, so the electrons' masses may differ from these.", "The gap of these bands, 1.61 eV, is well under HSE06's, 2.71, so their edges may be other states than the real ones, or have other shapes.", "The remaining notes are on the crystal's structure and ground state.", "The ground state's moments on plutonium are the spins alone, without the orbital moments that spin–orbit coupling brings. The real moments on plutonium, and their order, may be quite different, or they may vanish.", "The magnetic order is undecided, since the lowest states are too close to rank with confidence.", "The gap depends on the order: in r²SCAN+U and on the same k-points, another state, with a net moment of 1.0 μB per formula unit, has a gap that is 0.07 eV narrower."], "on_the_method": {"known_error": "We have no test on magnets or on bands as narrow as its electrons' and holes', whose masses depend strongly on the functional and the U, and whose real carriers often hop as small polarons."}}, "run_times": {"this_property": ["r²SCAN+U single point with band energies, 4 runs (18 atoms, 196 k-points, spin-polarised): from 71 s (bands at 35 k-points) to 3.2 min (bands at 320 k-points) on 16 vCPUs (Intel Xeon), summing to 8.5 min.", "BoltzTraP2, band interpolation and Boltzmann transport (18 atoms, 24 bands, 145 irreducible k-points): 9 s on 4 vCPUs (Intel Xeon).", "Together these used 2.3 vCPU-hours."]}}